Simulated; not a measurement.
{"formula": "Sc2O2S", "space_group": "P6_3/mmc", "property": "surface energy and band edges", "of": {"face": "(1 0 -1 2)", "termination": "Sc, with O at 0.23 Å beneath it as cut"}, "method": {"name": "r²SCAN on a slab, with HSE06 for the band edges that are marked so", "program": "dft", "known_error": "In our tests on ten faces, ionisation energies were on average 0.4 eV off in HSE06 and 0.8 in r²SCAN, and up to 1.1 and 1.7 too low (MgO), and seven faces' affinities 0.3 and 0.4 eV off on average, and up to 0.9 and 1.2; the surface energy is untested."}, "notes": ["The band edges are the crystal's own, and leave out the face's states in the gap.", "The cut breaks 12.2 Sc–S (2.72 Å) and 8.1 Sc–O (2.10 Å) bonds per nm², for the two new faces together.", "The slab is bare and stoichiometric. A learned potential (PET-OMat) chose its cut and starting positions, from which r²SCAN relaxed it, with its middle held. A reconstruction may have been missed.", "The remaining notes are on the crystal's structure and ground state.", "The gap in r²SCAN is typically 20 to 30% too narrow, by our tests."], "structure": {"cell": {"a": 3.528, "c": 12.543}, "sites": [["Sc", "4f", "1/3", "2/3", 0.1065], ["O", "4f", "1/3", "2/3", 0.5652], ["S", "2b", 0, 0, 0.25]], "relaxed_in": "r²SCAN", "starting_structure": "a measured one from the Crystallography Open Database", "slab": {"atoms": 60, "thickness_A": 16.5, "surface_cell": {"a": 3.53, "b": 13.95, "gamma": 90.0}}}, "values": {"surface_energy_J_per_m2": 1.43, "ionisation_energy_eV": 4.23, "electron_affinity_eV": 1.87, "ionisation_energy_hse06_eV": 4.56, "electron_affinity_hse06_eV": 1.38, "gap_at_face_eV": 0.54, "filled_surface_states_above_valence_top_eV": 0.7, "empty_surface_states_below_conduction_bottom_eV": 1.13, "tensile_surface_stress_averaged_over_directions_N_per_m": -0.2, "outer_atoms_move_out_from_slab_middle_A": {"Sc": -0.34}}, "ground_state": {"method": "r²SCAN", "program": "dft", "energy_above_hull_meV_per_atom": 0, "magnetic_order": "none"}, "run_times": {"this_property": ["The learned potential PET-OMat, first guess at the structure, which DFT may not use (10 atoms): 9 s on 4 vCPUs (AMD EPYC).", "The learned potential PET-OMat, screening and relaxations of candidate slabs, 3 runs (at most 128 atoms): from 19 s (1 face) to 4.1 min (14 faces) on 16 vCPUs (AMD EPYC), summing to 5.7 min.", "r²SCAN relaxation in a fixed cell, 2 runs (25 k-points, cell with vacuum): 8 s (10 atoms, 3 steps) and 12 s (20 atoms, 2 steps) on 4 vCPUs (AMD EPYC).", "r²SCAN relaxation in a fixed cell, 4 runs (cell with vacuum): from 18 s (40 atoms, 10 k-points, 5 steps) to 37 s (60 atoms, 14 k-points, 7 steps) on 16 vCPUs (AMD EPYC), summing to 1.8 min.", "r²SCAN single point, 8 runs: from 5 s (10 atoms, 72 k-points) to 42 s (40 atoms, 12 k-points, cell with vacuum) on 4 vCPUs (AMD EPYC), summing to 2.0 min.", "r²SCAN single point, 4 runs (cell with vacuum): from 13 s (40 atoms, 10 k-points) to 30 s (60 atoms, 24 k-points) on 16 vCPUs (AMD EPYC), summing to 79 s.", "r²SCAN single point with band energies, 3 runs: from 5 s (10 atoms, 98 k-points, bands at 1 k-point) to 18 s (20 atoms, 36 k-points, bands at 19 k-points, cell with vacuum) on 4 vCPUs (AMD EPYC), summing to 28 s.", "r²SCAN single point with band energies, 2 runs (60 atoms, bands at 23 k-points, cell with vacuum): 47 s (12 k-points) and 50 s (24 k-points) on 16 vCPUs (AMD EPYC).", "HSE06 single point with band energies (10 atoms, 98 k-points, bands at 1 k-point): 16 s on 16 vCPUs (AMD EPYC).", "HSE06 single point, 3 runs (cell with vacuum): from 17 s (10 atoms, 16 k-points) to 33 min (40 atoms, 10 k-points) on 16 vCPUs (AMD EPYC), summing to 39 min.", "Together these used 13 vCPU-hours.", "These runs were for 3 cuts of its faces together."]}}